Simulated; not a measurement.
{"formula": "CoSi", "space_group": "P2_13", "property": "Seebeck coefficient against doping and temperature", "of": {"carriers": "holes"}, "method": {"name": "Boltzmann equation at a constant relaxation time, on r²SCAN's bands with spin–orbit coupling", "program": "The DFT code and BoltzTraP2 26.3.1", "known_error": "In our tests on six undoped semimetals at 300 K, it had the wrong sign in four, and missed the measured coefficients by 9 to 177 μV/K. Our only test on a doped crystal whose bands overlap by over 0.1 eV in r²SCAN was Cu₃SbSe₄, which is really a semiconductor, and there it missed measured coefficients by up to 340 μV/K."}, "notes": ["BoltzTraP2 interpolated the bands from 334 k-points that symmetry leaves distinct, and misses further points near the edges by about 2 meV.", "Each mass is that of one parabolic band with as many holes and the same conductivity or Seebeck coefficient. Those are of the holes alone, and count the undoped crystal's own among them.", "While one sign of carrier conducts, the coefficient depends on how the relaxation time changes with energy, and not on its length. The second set of values has scattering in proportion to the density of states, which in doped crystals missed measurements by more, nearly always falling short, and sometimes had the wrong sign. Among undoped semimetals it had the measured sign in CoSi, NbP, NbAs and TaAs, but on r²SCAN's bands not in Fe₂VAl.", "Doping only moves the Fermi level in the static crystal's bands, which is crude at 10²¹ per cm³. Phonon drag and polarons are left out, and whether the crystal can be so doped or so heated isn't calculated."], "caution": "Some of these results are doubtful; see the notes after them.", "structure": {"cell": {"a": 4.383}, "sites": [["Co", "4a", 0.1043, 0.1043, 0.1043], ["Si", "4a", 0.4065, 0.4065, 0.4065]], "relaxed_in": "r²SCAN", "starting_structure": "a measured one from the Crystallography Open Database"}, "values": {"net_doping_per_cm3": [1e+18, 1e+19, 1e+20, 1e+21], "seebeck_coefficient_microvolt_per_K": {"300 K": [10, 11, 21, 73], "600 K": [-7, -6, 2, 63], "900 K": [-33, -32, -28, 16]}, "seebeck_coefficient_with_scattering_by_density_of_states_microvolt_per_K": {"300 K": [-84, -84, -89, -71], "600 K": [-69, -70, -73, -90], "900 K": [-66, -67, -68, -81]}, "conductivity_over_relaxation_time_1e18_per_ohm_m_s": {"300 K": [15, 15, 15, 21], "600 K": [23, 23, 23, 26], "900 K": [34, 34, 34, 33]}, "undoped_seebeck_coefficient_microvolt_per_K": {"300 K": 10, "600 K": -7, "900 K": -33}, "undoped_seebeck_coefficient_with_scattering_by_density_of_states_microvolt_per_K": {"300 K": -84, "600 K": -69, "900 K": -66}, "undoped_conductivity_over_relaxation_time_1e18_per_ohm_m_s": {"300 K": 15, "600 K": 23, "900 K": 34}, "undoped_carriers_of_each_sign_per_cm3": {"300 K": 3.2e+20, "600 K": 5.6e+20, "900 K": 9.2e+20}, "fermi_level_below_the_valence_band_top_eV": {"300 K": [0.01, 0.01, 0.02, 0.07], "600 K": [-0.02, -0.02, -0.02, 0.03], "900 K": [-0.06, -0.06, -0.06, -0.01]}, "conductivity_mass_in_electron_masses": {"300 K": [2.4, 2.4, 2.4, 2.4], "600 K": [2.6, 2.6, 2.6, 2.7], "900 K": [3.2, 3.2, 3.2, 3.2]}, "seebeck_mass_in_electron_masses": {"300 K": [6.5, 6.5, 6.5, 6.8], "600 K": [6.7, 6.7, 6.7, 6.7], "900 K": [6.0, 6.0, 6.0, 6.0]}, "highest_power_factor_over_relaxation_time_1e10_W_per_m_K2_s": {"300 K": 11, "600 K": 10, "900 K": 0.85}, "doping_at_that_power_factor_per_cm3": {"300 K": 1e+21, "600 K": 1e+21, "900 K": 1e+21}, "seebeck_coefficient_at_that_power_factor_microvolt_per_K": {"300 K": 73, "600 K": 63, "900 K": 16}, "overlap_of_these_bands_eV": 0.22}, "ground_state": {"method": "r²SCAN", "program": "dft", "energy_above_hull_meV_per_atom": 0, "magnetic_order": "none"}, "notes_on_the_results": {"notes": ["The undoped crystal's own electrons and holes change the coefficient by 10 μV/K or more up to 10²¹ per cm³ at 300 K, up to 10²¹ at 600 K and up to 10²¹ at 900 K, and the second set's often at heavier doping and lower temperature too. Those values, of which some even have their sign reversed, hang on the overlap, and on giving electrons and holes the same relaxation time. HSE06 gives these bands no gap.", "The bands have an overlap of 0.22 eV, against an overlap of 0.21 eV without spin–orbit coupling. A narrow gap or an overlap can change much with the method, and these results with it.", "Within 0.3 eV of their top, the valence bands have maxima at Γ (one valley), at a point near k = (0.07, 0.07, 0.07) (one valley, with one spin, 0.02 eV lower), at M (3 valleys, shared by 2 bands, 0.07 eV lower), at R (one valley, 0.22 eV lower) and further off at other points. Here k is in the reciprocal axes of the conventional cell. Valleys with a barrier of under 15 meV between them count as one. Where the coupling parts the spins, a valley that is named for a point may lie beside it.", "If the real crystal has a gap, even HSE06 may leave it too narrow or closed, since the structure was relaxed without one, which can move the bonds that set it.", "The undoped values hang on the overlap, and the coefficient above all on the assumption that electrons and holes have the same relaxation time. At 300 K the two sets disagree even in its sign, so the bands alone don't settle it.", "The highest power factor is sought among the dopings of 10¹⁷ to 10²¹ per cm³ that give the coefficient the carriers' own sign, and leave the Fermi level within 0.5 eV of the overlap. At 300, 600 and 900 K it is still rising at one of those limits. At 300, 600 and 900 K its coefficient is under 100 μV/K in size, so the carriers' own conduction of heat would leave a poor thermoelectric.", "The remaining notes are on the crystal's structure and ground state.", "Learned potentials relaxed some other structures of this formula and put them higher, and DFT didn't calculate them, so one may still be lower."]}, "run_times": {"this_property": ["r²SCAN+SOC single point with band energies, 4 runs (8 atoms, 686 k-points): from 23 s (bands at 4 k-points) to 50 s (bands at 176 k-points) on 16 vCPUs (Intel Xeon), summing to 2.4 min.", "BoltzTraP2, band interpolation and Boltzmann transport (8 atoms, 18 bands, 334 irreducible k-points): 36 s on 4 vCPUs (AMD EPYC).", "BoltzTraP2, band interpolation and search for valleys (8 atoms, 18 bands, 334 irreducible k-points): 26 s on 4 vCPUs (AMD EPYC).", "Together these used 42 vCPU-minutes."]}}